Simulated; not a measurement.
{"formula": "ScZr2Ru4Ga", "space_group": "R-3m", "property": "electron–phonon coupling and superconductivity", "method": {"name": "Harmonic phonons and their coupling to the electrons by linear response in r²SCAN, without spin–orbit coupling, and then the isotropic Eliashberg equations, with an assumed μ* of 0.13, the conventional value (arXiv:cond-mat/9604124), which we take at the phonons' root mean square energy", "program": "dft", "known_error": "In our tests on 39 superconductors it gave 0.3 to 5.5 times the measured transition temperature, and typically 1.3 times, on 20 its λ was typically 1.5 times the value inferred from experiment, and a few metals that hardly superconduct, or don't, got transitions of up to 12 K."}, "notes": ["The mesh of phonons stands for a supercell 13 Å wide. The electrons' smearing of 0.4 eV, with which the phonons were calculated, can hide a weak charge-density wave. For the sums over the Fermi surface, the phonons and their coupling were interpolated onto a much denser mesh.", "With an eighth of the points on the mesh for the Fermi surface, λ comes out within 1%. The full mesh's density of states is within 3% of the converged one. The phonons' own mesh wasn't refined. At q = (0, 0, 1.5) and q = (0.5, 0, 0.5) in the reciprocal axes of the cell that is given, where a distortion would double the primitive cell, the phonons are merely interpolated, so an instability there could be missed.", "A transition temperature of zero means that none was found down to 0.1 K."], "structure": {"cell": {"a": 4.509, "c": 21.853}, "sites": [["Sc", "3a", 0, 0, 0], ["Zr", "6c", 0, 0, 0.2458], ["Ru", "6c", 0, 0, 0.1247], ["Ru", "6c", 0, 0, 0.3771], ["Ga", "3b", 0, 0, 0.5]], "relaxed_in": "r²SCAN", "starting_structure": "a calculated one from the Alexandria database"}, "values": {"electron_phonon_coupling_lambda": 0.23, "lambda_by_the_element_that_moves": {"Sc": 0.02, "Zr": 0.06, "Ru": 0.12, "Ga": 0.03}, "three_lowest_branches_share_of_lambda_percent": 26, "most_strongly_coupled_share_of_the_zone_that_gives_half_of_lambda_percent": 38, "superconducting_temperature_K": 0.0, "superconducting_temperature_at_other_mu_star_K": {"0.10": 0, "0.16": 0}, "superconducting_temperature_anisotropic_K": 0.0, "sommerfeld_coefficient_with_phonon_enhancement_mJ_per_K2_per_mol_of_formula_units": 11, "states_of_both_spins_at_fermi_level_per_eV_per_atom": 0.46, "plasma_energy_eV": 4.1, "root_mean_square_fermi_speed_1e6_m_per_s": 0.47, "coupling_weighted_logarithmic_mean_phonon_energy_meV": 17, "coupling_weighted_root_mean_square_phonon_energy_meV": 20, "lambda_times_mean_square_phonon_energy_meV2": 93, "phonon_energy_below_which_half_of_lambda_lies_meV": 18, "highest_phonon_energy_meV": 37}, "ground_state": {"method": "r²SCAN", "program": "dft", "energy_above_hull_meV_per_atom": 3, "magnetic_order": "none"}, "run_times": {"this_property": ["r²SCAN single point, 2 runs (8 atoms): 3 s (108 k-points) and 9 s (864 k-points) on 4 vCPUs (AMD EPYC).", "r²SCAN relaxation (8 atoms, 320 k-points, 4 steps): 8 s on 4 vCPUs (AMD EPYC).", "r²SCAN DFPT electron–phonon coupling with its ground state, Boltzmann resistivity and Eliashberg equations (8 atoms, 432 k-points, 16-point q-mesh, 8,192-point fine k- and q-mesh): 9.6 min on 60 vCPUs (Intel Xeon).", "Together these used 9.7 vCPU-hours."]}}